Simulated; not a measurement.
{"formula": "CuGaRhO4", "space_group": "P4_122", "property": "magnetic ground state among collinear orders", "method": {"name": "r²SCAN+U (U = 3 eV on Cu)", "program": "dft", "known_error": "It can choose the wrong order, or give one to a crystal that really has none, and on three antiferromagnets of divalent Cu in our tests, r²SCAN with a U made the strongest coupling 1.3 to 1.9 times the measured one. Its competing phases and elements may have used any of our builds. Put on one zero, their energies agreed within 0.13 meV per atom in nine of ten, but about one magnetic run in fifty ended in another state."}, "notes": ["The moments are spins alone, and a site's is that within a sphere whose radius is about 0.4 of its atom's shortest bond.", "A label such as O1 counts that element's sites, in the structure's order.", "In our tests on ten oxides and oxychlorides of divalent Cu, the gap in r²SCAN with a U missed measured ones by 0.4 eV on average, and was from 1.0 too narrow to 0.4 too wide.", "Where Cu is beyond divalent, the gap and the moments can be false: r²SCAN with a U gave both to LaCuO₃, whose films are paramagnetic metals (Wang et al., arXiv:2504.07369, 2025)."], "caution": "Some of these results are doubtful; see the notes after them.", "structure": {"cell": {"a": 6.106, "c": 7.922}, "sites": [["Cu", "4c", 0.252, 0.252, 0.375], ["Ga", "4a", 0, 0.2458, 0], ["Rh", "4b", 0.5, 0.247, 0], ["O", "8d", 0.0318, 0.245, 0.7499], ["O", "8d", 0.2445, 0.462, 1.0049]], "relaxed_in": "r²SCAN+U (U = 3 eV on Cu)", "starting_structure": "a calculated one from the Open Quantum Materials Database"}, "values": {"magnetic_order": "ferromagnetic", "kind_of_order_is_decided_in_this_method": false, "net_moment_μB_per_formula_unit": 1.0, "magnetisation_T": 0.16, "site_moments_μB": {"Cu": 0.61, "Rh": 0.12, "O1": 0.05, "O2": 0.06}, "list_of_orders": [{"order": "spins opposed in none of the Cu–Cu pairs at 3.62 Å, half at 3.66 Å and none at 5.83 Å", "energy_meV_per_magnetic_atom": -0.7}, {"order": "spins opposed in none of the Cu–Cu pairs at 3.62 Å, all at 3.66 Å and none at 5.83 Å", "energy_meV_per_magnetic_atom": -0.1}, {"order": "parallel spins", "energy_meV_per_magnetic_atom": 0}, {"order": "spins opposed in half of the Cu–Cu pairs at 3.62 Å, half at 3.66 Å and all at 5.83 Å", "energy_meV_per_magnetic_atom": 1.6}, {"order": "spins opposed in all of the Cu–Cu pairs at 3.62 Å, all at 3.66 Å and none at 5.83 Å", "energy_meV_per_magnetic_atom": 2.4}]}, "ground_state": {"method": "r²SCAN+U", "program": "dft", "energy_above_hull_meV_per_atom": 25}, "notes_on_the_results": {"notes": ["By their coarse meshes of k-points, the list's energies can be several meV off.", "The magnetic order is undecided, since the lowest states are too close to rank with confidence. One of them has opposed spins and no net moment, and the values are for another.", "No state is clearly lower than this one, of those found from 12 collinear starts. The list's distances and energies, per Cu, are from rougher runs with fewer k-points, on the structure relaxed from parallel spins. With the two compared states relaxed and with the full k-points, the best other state lies 0.8 meV per Cu lower. That is so slight that parallel spins are shown by convention. The best other state turns over less often than the simplest orders do, as with two layers up and two down, or unevenly, as with one spin in four. Against parallel spins, the lowest of the simplest lies at +2.4 meV per Cu with the full k-points. The gap depends on the order: in r²SCAN+U and on the same k-points, another state, with opposed spins and no net moment, has a gap that is 0.18 eV wider. The list leaves out further states, from +1.9 up.", "The electrons with a U may settle in several states, and this is the lowest that a search found in this cell."]}}